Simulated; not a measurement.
{"formula": "CuGaCl4", "space_group": "Pna2_1", "property": "electric field gradients and quadrupole couplings", "method": {"name": "r²SCAN", "program": "dft", "known_error": "In our tests on 74 crystals, 83 quadrupole couplings of various elements lay typically 10% from the measured ones, and within 25% four times in five, though small ones can be far off."}, "notes": ["The gradients are for atoms at rest. Vzz is the tensor's principal value of largest size. A coupling is the size of eQVzz/h, for the isotope's tabulated quadrupole moment Q (Stone, IAEA, INDC(NDS)-0833, 2021). A site's number counts its element's sites in the structure's order.", "The remaining notes are on the crystal's structure and ground state.", "r²SCAN puts Cu's and Ag's filled d levels too high, so such a compound's gap is typically 1 to 2 eV too narrow, and can close."], "caution": "Some of these results are doubtful; see the notes after them.", "values": {"sites": {"Cu": {"Vzz_1e21_V_per_m2": -1.33, "asymmetry": 0.87, "Vzz_axis": "at 60° to its shortest bond (to Cl)", "isotope": "63Cu", "quadrupole_coupling_size_MHz": 7.09, "highest_NQR_line_MHz": 3.96}, "Ga": {"Vzz_1e21_V_per_m2": 0.31, "asymmetry": 0.52, "isotope": "69Ga", "quadrupole_coupling_size_MHz": 1.3, "highest_NQR_line_MHz": 0.68}, "Cl1": {"Vzz_1e21_V_per_m2": 16.3, "asymmetry": 0.61, "isotope": "35Cl", "quadrupole_coupling_size_MHz": 32.2, "highest_NQR_line_MHz": 17.1}, "Cl2": {"Vzz_1e21_V_per_m2": 16.9, "asymmetry": 0.55, "isotope": "35Cl", "quadrupole_coupling_size_MHz": 33.5, "highest_NQR_line_MHz": 17.6}, "Cl3": {"Vzz_1e21_V_per_m2": 16.5, "asymmetry": 0.61, "isotope": "35Cl", "quadrupole_coupling_size_MHz": 32.6, "highest_NQR_line_MHz": 17.3}, "Cl4": {"Vzz_1e21_V_per_m2": 16.5, "asymmetry": 0.61, "isotope": "35Cl", "quadrupole_coupling_size_MHz": 32.5, "highest_NQR_line_MHz": 17.2}}}, "structure": {"cell": {"a": 12.838, "b": 7.704, "c": 6.152}, "sites": [["Cu", "4a", 0.1633, 0.0077, 0], ["Ga", "4a", 0.0872, 0.7578, 0.4958], ["Cl", "4a", 0.0744, 0.2516, 0.8801], ["Cl", "4a", 0.0924, 0.7578, 0.8529], ["Cl", "4a", 0.1644, 0.9933, 0.3745], ["Cl", "4a", 0.1665, 0.5248, 0.3737]], "relaxed_in": "r²SCAN", "starting_structure": "a calculated one from the Materials Cloud three-dimensional crystals database, as copied in the data set Massive Atomic Diversity"}, "ground_state": {"method": "r²SCAN", "program": "dft", "energy_above_hull_meV_per_atom": 0, "magnetic_order": "none"}, "notes_on_the_results": {"notes": ["By Löwdin's projections, Cu's d orbitals hold 9.89 electrons, and dxy + dx²−y² − (dxz + dyz)/2 − dz² is −0.02, with z along the axis of Vzz. These counts move charge from anions to cations, so they compare only between sites with like neighbours, and to about 0.03 electron. A positive imbalance makes Vzz more positive, but uneven p orbitals, which aren't counted, often outweigh it.", "Where the asymmetry is near 1, Vzz's sign and axis say little."]}, "run_times": {"this_property": ["r²SCAN single point with electric field gradients (24 atoms, 90 k-points): 21 s on 16 vCPUs (AMD EPYC).", "r²SCAN single point (24 atoms, 90 k-points): 31 s on 16 vCPUs (AMD EPYC).", "Together these used 14 vCPU-minutes."]}}